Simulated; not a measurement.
{"material": "amorphous SiO₂/largely crystalline HfO₂ with an oxide layer of 50% Lu and 50% P", "family": "dipole layers between amorphous silica and largely crystalline hafnia", "design": {"dopant": "P", "codopant": "Lu", "share": 50}, "added_cations_1e14_per_cm2": {"Lu": 3.63, "P": 3.63}, "method": "Learned potentials made this structure. NEP89 quenched the two films, and PET-MAD relaxed them, and then, with every mass set to 25 u, melted the middle of the stack at 5000 K, held it at 3200 K for 4.5 ps, cooled it to 1400 K in 9 ps and then to 100 K, and relaxed it. r²SCAN at 500 eV (PAW, Γ point, dipole correction) then relaxed it for up to 12 steps, towards 0.12 eV/Å. Atoms tagged 0 stayed where the potentials put them, and those tagged 2 moved as one body. The undoped stacks' and crystalline oxides' values were calculated beforehand in the DFT code, with the same PAW files. A threshold shift is the vacuum step of a blank, which is the same stack with a layer of HfO₂, less this stack's. In trials with P alone, no chain of bonds joined the silica to the hafnia in 3 of 16 cells. The shift of such a cell is that of two separate faces with the oxide between them, and not of a bonded gate stack.", "check_against_measurements": "This method missed its check: for six elements, differences between mean shifts were 0.32 V off, where 0.25 was allowed and predicting no change gives 0.44. That supports a large change's direction, and not its size. The other quantities are unchecked. No measured shift was compared for Lu. No measured shift was compared for P.", "limits": "There is no silicon channel, gate metal or fixed charge, and the layer was put at the interface by hand. The potentials have no explicit long-range electrostatics. PET-MAD's energies favour large dipoles more than r²SCAN's do, so it probably exaggerates differences between layers. The slab's free faces can set its gap. The melt's height is fixed by an assumed volume for each oxide, which the added thickness mostly repeats.", "note": "This is one small glass. Its step scatters from glass to glass by 0.6 to 1.2 V, depending on the layer, so only the mean of many is a prediction. A state's shares are as the DFT code divides it among the atoms, and another division would give other shares.", "zero_of_the_shifts": "The blank only adds HfO₂ to HfO₂, which should shift nothing, yet its vacuum step lies 0.26 ± 0.05 V from that of the stack with no layer, for an unknown cause. So the zero of these shifts is unsure by about that much, and those from the blank were mostly more negative than the measured ones.", "threshold_shift_of_all_cells_V": {"mean": -0.295, "standard_error": 0.094, "cells": 126, "mean_from_the_stack_with_no_layer": -0.034}, "r2SCAN": {"vacuum_step_hafnia_less_silica_eV": 0.678, "slab_gap_eV": 3.6, "highest_filled_state_shares": {"O": 0.89, "Si": 0.0, "Hf": 0.04, "P": 0.01, "Lu": 0.07}, "lowest_empty_state_shares": {"O": 0.71, "Si": 0.27, "Hf": 0.0, "P": 0.01, "Lu": 0.01}, "threshold_shift_V": -1.452, "largest_force_left_eV_per_angstrom": 0.246, "dopants": {"Lu": {"effective_coordination_number": 5.14, "oxygen_bond_angstrom": 2.189, "share_of_its_oxygens_on_Si": 0.18, "share_of_its_oxygens_on_Hf": 0.59}, "P": {"effective_coordination_number": 3.94, "oxygen_bond_angstrom": 1.535, "share_of_its_oxygens_on_Si": 0.31, "share_of_its_oxygens_on_Hf": 0.44}}, "Si_O_Si_bridges": 43, "oxygens_on_one_Si": 10, "O_O_bonds": 0}, "structure_from_the_learned_potentials": {"cell_angstrom": [10.5, 10.5, 30.0], "elements": "O O O O O O Si O O O O Si O Si O O O O O O Si Si O O O Si O O Si Si O O Si O O O Si Si O O O Si O Si O Si O O O O O Si Si Si O O Si Si O Si O Si O Si O O O Si O O O Si O O O Hf O O O Hf Hf Hf O O O Hf Hf O O O O O O O O O O O Hf O O Hf O Hf O Hf O O Hf Hf O O Hf O O Hf Hf Hf O O O O O Hf Hf Hf O O O O O O Hf O O O Hf Hf O O Hf Hf O O O O O O O O O O O O O P O Lu P Lu P Lu O Lu O P O O", "tags": "100011010110110101000100011010111101001101001011100110001101101100100010121122221211212212122221111112212112212121122112222121111212211211122212111111111111111111111111", "positions_angstrom": [[0.07, 5.554, 13.665], [0.661, 9.747, 8.337], [6.392, 0.08, 6.072], [7.056, 6.276, 7.962], [8.976, 1.22, 11.943], [6.527, 4.472, 9.787], [3.548, 4.322, 8.584], [8.504, 7.632, 12.146], [1.014, 5.761, 5.714], [2.261, 8.852, 10.583], [2.131, 7.83, 15.989], [2.032, 4.522, 6.013], [1.688, 7.876, 12.945], [6.958, 9.531, 10.034], [0.21, 8.219, 6.219], [8.54, 2.159, 9.631], [8.786, 9.761, 7.062], [3.397, 5.356, 9.801], [6.623, 9.384, 8.486], [3.448, 2.837, 9.231], [7.683, 5.137, 8.893], [1.363, 2.352, 13.802], [4.848, 4.446, 7.614], [6.923, 8.059, 6.137], [3.56, 4.6, 5.361], [10.257, 6.209, 9.718], [4.766, 4.373, 11.776], [0.083, 6.417, 8.125], [1.663, 10.048, 9.656], [8.781, 2.547, 8.086], [8.61, 9.313, 10.225], [2.899, 1.905, 13.765], [2.896, 8.275, 11.998], [0.714, 3.235, 12.544], [0.452, 0.403, 5.959], [0.469, 5.243, 10.798], [10.4, 6.648, 6.515], [6.131, 1.59, 6.639], [2.425, 5.11, 12.426], [6.261, 8.091, 13.414], [1.228, 3.154, 5.564], [0.832, 4.851, 12.387], [7.602, 1.926, 7.199], [0.953, 1.858, 6.525], [10.402, 7.697, 10.457], [5.069, 4.354, 6.008], [8.694, 5.879, 9.9], [5.482, 10.459, 14.456], [7.057, 2.984, 11.766], [2.431, 1.623, 7.134], [10.278, 2.245, 7.579], [10.44, 0.56, 12.046], [7.79, 1.742, 10.998], [3.51, 1.493, 8.327], [5.62, 2.829, 5.688], [5.017, 1.381, 7.793], [5.014, 9.016, 13.975], [6.318, 4.387, 11.392], [8.871, 6.285, 6.029], [3.61, 5.455, 11.408], [0.81, 0.549, 10.668], [7.275, 6.494, 6.37], [6.351, 8.261, 10.825], [6.839, 7.394, 12.123], [2.263, 4.556, 7.625], [8.531, 4.134, 7.954], [6.741, 0.513, 10.663], [10.399, 9.663, 6.891], [6.222, 5.468, 5.615], [3.064, 0.186, 9.136], [3.923, 9.275, 12.772], [7.186, 9.444, 6.951], [0.472, 6.633, 20.905], [4.044, 10.228, 24.626], [7.574, 9.136, 20.816], [9.341, 8.188, 20.483], [9.281, 2.581, 22.625], [7.541, 7.788, 24.581], [7.547, 10.23, 24.629], [5.792, 3.829, 24.209], [5.726, 2.695, 20.419], [7.543, 1.17, 23.104], [0.033, 0.945, 17.504], [7.432, 1.337, 20.936], [4.042, 2.535, 24.576], [0.748, 0.154, 19.394], [4.047, 6.415, 23.103], [9.294, 0.051, 22.815], [2.398, 4.1, 18.615], [4.041, 4.978, 24.635], [2.246, 6.672, 19.018], [2.287, 2.575, 22.624], [0.547, 4.974, 24.639], [9.289, 7.829, 22.623], [5.796, 0.052, 22.812], [9.312, 4.52, 19.11], [7.971, 0.494, 17.222], [5.909, 6.636, 19.002], [2.458, 2.797, 20.448], [7.699, 6.611, 20.843], [4.062, 3.995, 20.682], [5.796, 9.08, 24.201], [5.79, 2.578, 22.621], [4.262, 1.465, 15.14], [7.542, 4.979, 24.639], [9.314, 3.02, 20.55], [7.485, 3.9, 20.775], [0.537, 2.532, 24.579], [9.291, 3.829, 24.213], [5.974, 7.896, 20.511], [5.795, 5.299, 22.819], [4.051, 1.438, 21.006], [7.544, 6.418, 23.109], [4.065, 6.992, 20.933], [10.098, 9.426, 12.25], [2.298, 9.077, 24.202], [0.548, 6.412, 23.106], [7.356, 0.069, 19.294], [5.67, 1.361, 18.845], [2.303, 7.824, 22.617], [7.536, 2.536, 24.582], [4.051, 7.785, 24.575], [9.295, 5.302, 22.827], [2.165, 7.898, 20.544], [4.044, 1.166, 23.101], [0.688, 5.374, 19.068], [0.705, 3.934, 20.585], [9.511, 7.645, 16.038], [0.462, 1.449, 20.891], [0.552, 7.783, 24.573], [3.561, 0.539, 16.635], [2.295, 5.297, 22.816], [9.295, 9.081, 24.207], [2.481, 9.495, 19.371], [8.218, 5.862, 17.155], [0.545, 10.224, 24.632], [7.39, 5.242, 19.195], [4.0, 0.106, 18.515], [2.401, 1.437, 18.966], [2.292, 0.049, 22.813], [0.543, 1.164, 23.106], [2.293, 3.828, 24.209], [0.576, 9.168, 20.892], [5.796, 7.827, 22.617], [7.756, 8.288, 17.869], [4.35, 3.215, 15.891], [1.074, 3.218, 15.143], [6.823, 5.785, 12.066], [4.073, 8.555, 17.504], [9.363, 9.885, 19.309], [3.782, 6.136, 16.735], [9.816, 7.164, 18.592], [8.787, 1.958, 18.902], [0.571, 0.934, 13.464], [5.507, 9.499, 19.462], [8.78, 7.326, 17.362], [9.001, 2.684, 16.465], [2.634, 4.214, 16.515], [9.099, 1.489, 17.418], [9.774, 4.477, 15.778], [9.397, 8.503, 11.268], [4.124, 5.506, 19.12], [3.92, 7.02, 11.647], [0.637, 7.467, 14.669], [5.849, 4.071, 18.831], [3.598, 7.65, 16.414], [0.689, 5.257, 16.939], [4.421, 7.976, 15.093]]}, "structure_after_r2SCAN": {"cell_angstrom": [10.5, 10.5, 30.0], "elements": "O O O O O O Si O O O O Si O Si O O O O O O Si Si O O O Si O O Si Si O O Si O O O Si Si O O O Si O Si O Si O O O O O Si Si Si O O Si Si O Si O Si O Si O O O Si O O O Si O O O Hf O O O Hf Hf Hf O O O Hf Hf O O O O O O O O O O O Hf O O Hf O Hf O Hf O O Hf Hf O O Hf O O Hf Hf Hf O O O O O Hf Hf Hf O O O O O O Hf O O O Hf Hf O O Hf Hf O O O O O O O O O O O O O P O Lu P Lu P Lu O Lu O P O O", "tags": "100011010110110101000100011010111101001101001011100110001101101100100010121122221211212212122221111112212112212121122112222121111212211211122212111111111111111111111111", "positions_angstrom": [[0.008, 5.476, 13.302], [0.661, 9.747, 8.337], [6.392, 0.08, 6.072], [7.056, 6.276, 7.962], [9.056, 1.119, 11.9], [6.559, 4.435, 9.789], [3.548, 4.322, 8.584], [8.584, 7.456, 12.081], [1.014, 5.761, 5.714], [2.378, 8.621, 10.29], [2.299, 8.398, 15.793], [2.032, 4.522, 6.013], [1.96, 7.969, 12.781], [7.039, 9.408, 10.024], [0.21, 8.219, 6.219], [8.537, 2.108, 9.613], [8.786, 9.761, 7.062], [3.438, 5.359, 9.782], [6.623, 9.384, 8.486], [3.448, 2.837, 9.231], [7.683, 5.137, 8.893], [1.526, 2.3, 13.502], [4.848, 4.446, 7.614], [6.923, 8.059, 6.137], [3.56, 4.6, 5.361], [10.288, 6.164, 9.692], [4.785, 4.244, 11.72], [0.083, 6.417, 8.125], [1.717, 9.932, 9.609], [8.781, 2.547, 8.086], [8.696, 9.202, 10.215], [3.048, 1.885, 13.266], [3.106, 8.248, 11.735], [0.807, 3.104, 12.229], [0.452, 0.403, 5.959], [0.587, 5.1, 10.567], [10.4, 6.648, 6.515], [6.131, 1.59, 6.639], [2.446, 5.08, 12.369], [6.404, 8.173, 13.21], [1.228, 3.154, 5.564], [0.862, 4.724, 12.167], [7.602, 1.926, 7.199], [0.953, 1.858, 6.525], [10.501, 7.605, 10.49], [5.069, 4.354, 6.008], [8.72, 5.86, 9.89], [5.831, 10.767, 13.597], [7.078, 2.866, 11.749], [2.431, 1.623, 7.134], [10.278, 2.245, 7.579], [10.497, 0.424, 12.051], [7.839, 1.626, 10.997], [3.51, 1.493, 8.327], [5.62, 2.829, 5.688], [5.017, 1.381, 7.793], [5.228, 9.31, 13.384], [6.351, 4.279, 11.393], [8.871, 6.285, 6.029], [3.68, 5.387, 11.389], [0.879, 0.337, 10.69], [7.275, 6.494, 6.37], [6.489, 8.031, 10.659], [6.927, 7.261, 12.039], [2.263, 4.556, 7.625], [8.531, 4.134, 7.954], [6.817, 0.378, 10.666], [10.399, 9.663, 6.891], [6.222, 5.468, 5.615], [3.064, 0.186, 9.136], [4.217, 9.378, 12.087], [7.186, 9.444, 6.951], [0.851, 6.769, 19.954], [4.454, 10.348, 23.661], [7.983, 9.29, 19.964], [9.718, 8.35, 19.602], [9.69, 2.702, 21.66], [7.95, 7.908, 23.616], [7.956, 10.351, 23.664], [6.201, 3.949, 23.244], [6.16, 2.872, 19.464], [7.952, 1.291, 22.139], [0.407, 0.857, 16.449], [7.931, 1.53, 19.979], [4.451, 2.655, 23.611], [1.132, 0.285, 18.432], [4.456, 6.536, 22.138], [9.703, 0.172, 21.85], [2.698, 4.324, 17.682], [4.45, 5.099, 23.669], [2.596, 6.85, 18.108], [2.696, 2.695, 21.659], [0.956, 5.095, 23.674], [9.698, 7.949, 21.658], [6.205, 0.172, 21.847], [9.719, 4.532, 17.765], [8.326, 0.439, 16.29], [6.288, 6.75, 18.084], [2.781, 2.983, 19.492], [8.105, 6.742, 19.895], [4.436, 4.114, 19.72], [6.205, 9.201, 23.236], [6.199, 2.699, 21.656], [4.651, 1.734, 14.418], [7.951, 5.1, 23.673], [9.689, 3.048, 19.544], [7.972, 4.069, 19.773], [0.946, 2.653, 23.614], [9.7, 3.95, 23.248], [6.386, 8.051, 19.568], [6.204, 5.42, 21.854], [4.444, 1.548, 19.927], [7.953, 6.539, 22.144], [4.468, 7.131, 19.978], [10.113, 9.309, 12.298], [2.707, 9.198, 23.237], [0.957, 6.533, 22.141], [7.775, 0.176, 18.383], [6.196, 1.566, 17.921], [2.712, 7.944, 21.652], [7.945, 2.657, 23.617], [4.46, 7.906, 23.609], [9.704, 5.423, 21.862], [2.568, 8.081, 19.618], [4.453, 1.286, 22.136], [1.022, 5.59, 18.172], [0.981, 4.099, 19.612], [9.661, 8.182, 15.341], [0.844, 1.586, 19.936], [0.961, 7.904, 23.608], [4.134, 0.786, 15.946], [2.704, 5.417, 21.851], [9.704, 9.202, 23.242], [2.896, 9.743, 18.588], [8.423, 6.199, 16.206], [0.954, 10.344, 23.667], [7.8, 5.419, 18.245], [4.433, 0.398, 17.871], [2.685, 1.663, 18.018], [2.701, 0.169, 21.848], [0.952, 1.285, 22.141], [2.702, 3.949, 23.244], [0.964, 9.311, 19.962], [6.206, 7.948, 21.652], [7.939, 8.502, 17.238], [4.72, 3.568, 14.976], [1.364, 3.304, 14.751], [6.853, 5.654, 12.107], [4.551, 8.754, 16.958], [9.759, 9.998, 18.397], [4.001, 6.511, 15.856], [10.026, 7.284, 17.735], [9.26, 1.977, 17.869], [0.693, 0.881, 13.398], [5.899, 9.771, 18.778], [8.965, 7.636, 16.574], [9.306, 2.55, 15.393], [2.984, 4.523, 15.595], [9.481, 1.412, 16.397], [9.934, 4.533, 15.372], [9.464, 8.391, 11.284], [4.493, 5.679, 18.228], [4.1, 6.919, 11.617], [0.954, 7.439, 14.541], [6.27, 4.241, 17.899], [3.791, 8.064, 15.87], [1.072, 5.739, 15.952], [4.339, 8.582, 14.499]]}, "run_times": ["melt and quench of 2 cells with the learned potential PET-MAD, 64 runs (168 atoms): 2,691 to 5,800 s each on 4 vCPUs (AMD EPYC, Intel Xeon).", "r²SCAN relaxation, 128 runs (168 atoms): 142 to 1,393 s each on 16 vCPUs (AMD EPYC, Intel Xeon).", "HSE06 single point, 4 runs (168 atoms): 432 to 876 s each on 16 vCPUs (AMD EPYC, Intel Xeon)."]}